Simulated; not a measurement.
{"formula": "CsScF4", "space_group": "Cmcm", "property": "band gap", "method": {"name": "HSE06, without phonons or spin–orbit coupling, but for the values that name the coupling", "program": "dft"}, "notes": ["HSE06's band edges were sought on its k-mesh, at points where the ground state's bands lie at or near their edges, and where its own levels pointed to a narrower gap. So a place that symmetry doesn't fix is usually taken from those bands, and is only rough.", "Coordinates of k are in the reciprocal axes of the conventional cell."], "caution": "The crystal's structure or ground state is in some doubt; see the notes after the results.", "structure": {"cell": {"a": 4.115, "b": 13.929, "c": 8.119}, "sites": [["Cs", "4c", 0, 0.2714, 0.25], ["Sc", "4a", 0, 0, 0], ["F", "4b", 0, 0.5, 0], ["F", "4c", 0, 0.0231, 0.25], ["F", "8f", 0, 0.14, 0.537]], "relaxed_in": "r²SCAN", "starting_structure": "a calculated one, made by putting other elements into a structure from the Materials Project or the Crystallography Open Database and relaxing it with the learned potential PET-OMat"}, "values": {"band_gap_eV": 8.42, "gap_type": "indirect", "valence_top_at": "near k = (0.47, 0, 0.05)", "conduction_bottom_at": "zone-boundary point k = (0, 1, 0)", "least_direct_gap_eV": 8.55, "least_direct_gap_at": "Γ", "band_gap_with_spin_orbit_eV": 8.4}, "ground_state": {"method": "r²SCAN", "program": "dft", "energy_above_hull_meV_per_atom": 9, "band_gap_eV": 6.68, "magnetic_order": "none"}, "notes_on_the_results": {"notes": ["The gap with spin–orbit coupling is HSE06's, less the 0.02 eV that the coupling takes from the gap in r²SCAN on this structure.", "The remaining notes are on the crystal's structure and ground state.", "The crystal lies 9 meV per atom above another structure of this formula, one built by analogy with a form of CsVF₄, in space group Pmmn."], "on_the_method": {"known_error": "In our tests on 19 halides to which it gave over 6 eV, HSE06 was 2 eV narrower than the measured gap on average."}}, "run_times": {"this_property": ["HSE06 single point with band energies (12 atoms, 36 k-points, bands at 5 k-points): 10 s on 16 vCPUs (AMD EPYC).", "r²SCAN+SOC single point with band energies (12 atoms, 48 k-points, with a search for the band edges over many further k-points): 8 s on 16 vCPUs (AMD EPYC).", "Together these used 4.8 vCPU-minutes.", "Of these, the runs added for a study of the band edges with spin–orbit coupling (methods run: r²SCAN+SOC) used 2.1 vCPU-minutes.", "A calculation may also rest on runs that weren't added for it."]}}